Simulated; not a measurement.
{"formula": "BaV6O11", "space_group": "Cmcm", "property": "a calculation that gave no result", "of": {"calculation": "a core-hole calculation", "settings": {"element": "V", "functional": "hse06"}}, "method": {"name": "a core-hole calculation in HSE06, for the crystal as relaxed in r²SCAN+U (U = 1 eV on V)", "program": "dft"}, "notes": ["The remaining notes are on the crystal's structure and ground state.", "In our tests on oxides, the gap in r²SCAN with a U missed measured ones by 0.5 eV on average, and was about as often too wide as too narrow.", "r²SCAN+U can choose the wrong magnetic order, or give one to a crystal that really has none.", "With a U, an order of the d orbitals can distort a crystal far more than it really does."], "structure": {"cell": {"a": 5.801, "b": 10.159, "c": 13.315}, "sites": [["Ba", "4c", 0, 0.1692, 0.25], ["V", "4a", 0, 0, 0], ["V", "4c", 0, 0.834, 0.25], ["V", "8d", 0.25, 0.25, 0], ["V", "8f", 0, 0.4965, 0.6469], ["O", "4c", 0, 0.6529, 0.25], ["O", "8f", 0, 0.1716, 0.5847], ["O", "8f", 0, 0.3262, 0.0765], ["O", "8g", 0.2212, 0.4279, 0.25], ["O", "16h", 0.2429, 0.0885, 0.0783]], "relaxed_in": "r²SCAN+U (U = 1 eV on V)", "starting_structure": "a calculated one from the Materials Project"}, "ground_state": {"method": "r²SCAN+U", "program": "dft", "energy_above_hull_meV_per_atom": 10, "magnetic_order": "ferromagnetic"}, "notes_on_the_results": {"notes": ["The supercell needed more memory than a run is given here.", "The remaining notes are on the crystal's structure and ground state.", "The crystal's relaxation began in space group P6_3/mmc with 36 atoms in the primitive cell, and didn't keep that symmetry."]}, "run_times": {"this_calculation": ["HSE06 single point (36 atoms, 24 k-points, spin-polarised): 18 min on 16 vCPUs (AMD EPYC).", "PBEsol+U DFPT permittivity and Born charges with their ground state (36 atoms, 108 k-points, further k-points of its own for the field's response, spin-polarised): 16 min on 16 vCPUs (AMD EPYC).", "pydefect, image-charge correction: 2 s on 4 vCPUs (AMD EPYC).", "HSE06 ΔSCF core-level binding energy from a ground state and a core-hole run, 2 runs (108 atoms, 8 k-points, spin-polarised): 3.2 to 5.3 h each on 32 vCPUs.", "HSE06 ΔSCF core-level binding energy from a ground state and a core-hole run, out of memory (108 atoms, 8 k-points, spin-polarised): 31 s on 32 vCPUs (AMD EPYC).", "Together these used 281 vCPU-hours."]}}